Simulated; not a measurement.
{"formula": "CaV2O5", "space_group": "Cmcm", "property": "magnetic ground state among collinear orders", "method": {"name": "r²SCAN+U (U = 1 eV on V)", "program": "dft", "known_error": "On oxides and halides with a U in our tests, it told rightly whether a magnet has a net moment or is an antiferromagnet in 158 of 184, missed measured ordered moments by 0.3 μB on average, and gave an order to 10 of 11 that really have none. Its competing phases and elements may have used one too. Put on one zero, their energies agreed within 0.13 meV per atom in nine of ten, but about one magnetic run in fifty ended in another state."}, "notes": ["The moments are spins alone, and a site's is that within a sphere whose radius is about 0.4 of its atom's shortest bond.", "A label such as O2 counts that element's sites, in the structure's order.", "A U can give moments to a compound with one d electron that really has none, as it does the metal SrVO₃, and VO₂, whose ions really pair."], "caution": "Some of these results are doubtful; see the notes after them.", "structure": {"cell": {"a": 3.744, "b": 11.037, "c": 11.163}, "sites": [["Ca", "4c", 0, 0.1016, 0.25], ["V", "8f", 0, 0.203, 0.5962], ["O", "4c", 0, 0.7126, 0.25], ["O", "8f", 0, 0.0577, 0.6181], ["O", "8f", 0, 0.2389, 0.0749]], "relaxed_in": "r²SCAN+U (U = 1 eV on V)", "starting_structure": "a calculated one from the Alexandria database"}, "values": {"magnetic_order": "antiferromagnetic", "kind_of_order_is_decided_in_this_method": true, "net_moment_μB_per_formula_unit": 0.0, "site_moments_μB": {"V": [0.71, -0.71], "O2": [0.09, -0.09]}, "list_of_orders": [{"order": "the ground state's order (spins opposed in none of the V–V pairs at 3.03 Å, all at 3.43 Å, none at 3.75 Å and none at 4.98 Å)", "energy_meV_per_magnetic_atom": -6.1}, {"order": "spins opposed in none of the V–V pairs at 3.03 Å, all at 3.43 Å, none at 3.75 Å and all at 4.98 Å", "energy_meV_per_magnetic_atom": -6.1}, {"order": "spins opposed in half of the V–V pairs at 3.03 Å, all at 3.43 Å, all at 3.75 Å and all at 4.98 Å", "energy_meV_per_magnetic_atom": -3.7}, {"order": "spins opposed in half of the V–V pairs at 3.03 Å, all at 3.43 Å, all at 3.75 Å and none at 4.98 Å", "energy_meV_per_magnetic_atom": -3.7}, {"order": "parallel spins", "energy_meV_per_magnetic_atom": 0}]}, "ground_state": {"method": "r²SCAN+U", "program": "dft", "energy_above_hull_meV_per_atom": 67}, "notes_on_the_results": {"notes": ["By their coarse meshes of k-points, the list's energies can be several meV off.", "In a separate calculation of its elastic constants at 0 K, a strain lowered the structure's energy, so it came out mechanically unstable. These values are for it undistorted.", "The crystal lies 67 meV per atom above another structure of this formula, one from the Materials Project in space group Pmmn.", "Spins are parallel out to 3.03 Å, and opposed in all of the V–V pairs at 3.43 Å and in none at 3.74 Å. The spins form (001) layers 2.1 to 3.4 Å apart, two up and two down.", "This is the lowest state found from 14 collinear starts. The list's distances and energies, per V, are from rougher runs with fewer k-points, on the structure relaxed from parallel spins. With the two compared states relaxed and with the full k-points, this state lies 6.5 meV per V below parallel spins. The list leaves out further states, from +0.2 up.", "The electrons with a U may settle in several states, and this is the lowest that a search found in this cell."]}}